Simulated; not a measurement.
{"conductor": "Mo (bcc)", "boundary": "Σ5 (310)[001] symmetric tilt boundary", "disorientation_deg": 36.9, "guest": "Ag", "series": ["The resistance that guests add to the Σ5 (310)[001] symmetric tilt boundary of Mo (bcc)", "The resistance that Ag adds to conductors' grain boundaries"], "method": "Landauer transmission at zero bias between two semi-infinite perfect crystals, from plane-wave PAW DFT in our DFT code, in r²SCAN, PBEsol and LAK (the meta-GGA of Lebeda, Aschebrock and Kümmel), all on one structure. The junction's potential comes from a slab of 49 atoms, with about 15 Å or more of each crystal, k-points that span 38 Å or more, a Gaussian smearing of 0.1 eV and no search for lower electronic states. Each crystal's potential comes from a bulk run of its own. The plane waves fade out smoothly around 450 eV in r²SCAN, 330 eV in PBEsol and 570 eV in LAK. The conductance per area, G, is averaged over the electrons' energies at 300 K, with the atoms at rest, and is summed over 1,716 inequivalent k-points in r²SCAN, which the program refined. With G₁ and G₂ the perfect crystals' ballistic conductances, the specific resistance is 1/G − (1/G₁ + 1/G₂)/2, a formula that takes the arriving electrons' directions to be randomised. 1 fΩ m² is 10⁻¹⁵ Ω m². Those sizes and methods are of the cell with 6.37 guests per nm². The clean boundary has the same cutoffs, in its own repeat.", "structure_found_by": "The clean boundary is flat, ordered and at 0 K. 1,734 trials on interatomic potentials, ranked by the learned potential PET-MAD, proposed its forms. r²SCAN relaxed the best in a periodic bicrystal, whose boundaries are about 13 Å apart, and this is the lowest that ended soundly, or the simplest that ties with it. It was then set between two perfect crystals at r²SCAN's lattice, which were held at the offset of that bicrystal's grains, and r²SCAN relaxed the 19 Å between them again, in a slab with about 7 Å or more of each. At 1.27 guests per nm², a learned potential proposed the guest's sites, r²SCAN relaxed 4 of them, and the lowest sound one was taken. Each denser cell starts from that site in a smaller repeat, with no new search, so it needn't be the lowest form at its coverage, and whether it would form wasn't calculated. Every cell was relaxed as a bicrystal with guests at one of its two boundaries, whose grains could part and slide, and then between perfect crystals as the clean one was. The guests are an ordered array, and not a random one. The dilute guest had no moment over 0.1 μB, so no cell has spin.", "tests": "On 15 ordered grain boundaries in 11 conductors, 25 Å of each crystal in the slab changed the resistance by at most 0.5%. Relaxing a region about 10 Å thicker around each of those boundaries changed its resistance by at most 2%. As a second code, SIESTA with TBtrans repeated 200 of our smaller ordered boundaries in PBEsol, on the same structures and by the same formula. Of those, 95 had a guest, and 183 were drawn at random. It gave no result on 2 more. Our DFT code's whole resistance differed from SIESTA's by a median 1.3%, and by at most 20%. In seven null tests, in which the guest was the host's own atom in a shaken supercell, the resistance came within 1.5% of the clean boundary's, and our margin for a real change is twice that. Without the refined run, what the guests add in the main method moved by a median 0.2% of the clean boundary's resistance, and by at most 3%, in 51 cells of 19 cases. A null test at copper's coherent twin was then 3.6% off, so without that run the margin is 7% at a boundary that reflects under a tenth.", "lab_check": "We found no usable measurement of what a known amount of an impurity adds to a boundary's resistance. On elemental metals' clean boundaries this method missed its lab check, as in earlier studies, since real polycrystals resisted up to several times as much.", "the_dilute_site": {"about": "In r²SCAN, PBEsol and RPBE, on r²SCAN's structures, scaled to each method's lattice, at a fixed length and at 0 K. A negative energy favours the boundary over the guest's lowest site in the bulk. In 20 tests, twice the area moved such an energy by about 0.04 eV on average (3 to 6% of the mean size), and by 0.2 eV at most. The lab check above isn't of these energies.", "sort": "in place of Mo", "distance_from_the_boundary's_plane_A": 0.0, "segregation_energy_eV": {"r²SCAN": -0.73, "PBEsol": -0.67, "RPBE": -0.7}}, "by_coverage": [{"guests_per_nm2": 1.27, "guests'_spacing_along_their_rows_and_between_those_A": [9.3, 8.4], "doubts": ["Some of these results are doubtful; see the notes after them."], "results": {"r²SCAN": {"specific_resistance_fOhm_m2": 0.858, "conductance_per_fOhm_m2": 0.5978, "perfect_crystal's_ballistic_conductance_per_fOhm_m2": 1.23, "percent_of_channels_reflected": 51.3, "program's_estimate_of_the_k_sum's_error_in_the_conductance_percent": 0.9}, "PBEsol": {"specific_resistance_fOhm_m2": 0.818, "conductance_per_fOhm_m2": 0.622, "perfect_crystal's_ballistic_conductance_per_fOhm_m2": 1.27, "percent_of_channels_reflected": 50.9, "program's_estimate_of_the_k_sum's_error_in_the_conductance_percent": 0.9}, "LAK": {"specific_resistance_fOhm_m2": 0.904, "conductance_per_fOhm_m2": 0.5716, "perfect_crystal's_ballistic_conductance_per_fOhm_m2": 1.18, "percent_of_channels_reflected": 51.6, "program's_estimate_of_the_k_sum's_error_in_the_conductance_percent": 0.8}}, "clean_boundary's_specific_resistance_fOhm_m2": {"r²SCAN": 0.668, "PBEsol": 0.638, "LAK": 0.703}, "added_resistance_fOhm_m2": {"r²SCAN": 0.19, "PBEsol": 0.18, "LAK": 0.2}, "added_as_percent_of_the_clean": {"r²SCAN": 28, "PBEsol": 28, "LAK": 28}, "agreement": "All 3 methods with a value have it raise the resistance, by 28%.", "in_r²SCAN": {"guest's_neighbours_within_1.25_times_its_shortest_bonds_A": {"Mo": [2.67, 2.67, 2.82, 2.82, 2.96, 2.96, 3.03, 3.03, 3.14, 3.15, 3.22, 3.22]}, "widening_over_the_clean_boundary_A": 0.02, "grains'_slide_from_the_start_A": 0.04, "largest_change_in_a_distance_under_3.5_A_from_the_start_A": 0.03, "guest's_Bader_charge_e": -0.56}, "notes_on_the_results": {"doubts": ["In r²SCAN and PBEsol and LAK this cell or the clean one lacks the second, refined self-consistent run, so their difference is less sure."]}}, {"guests_per_nm2": 3.19, "guests'_spacing_along_their_rows_and_between_those_A": [5.2, 6.0], "doubts": ["Some of these results are doubtful; see the notes after them."], "results": {"r²SCAN": {"specific_resistance_fOhm_m2": 1.11, "conductance_per_fOhm_m2": 0.5207, "perfect_crystal's_ballistic_conductance_per_fOhm_m2": 1.23, "percent_of_channels_reflected": 57.6, "program's_estimate_of_the_k_sum's_error_in_the_conductance_percent": 0.8}, "PBEsol": {"specific_resistance_fOhm_m2": 1.04, "conductance_per_fOhm_m2": 0.5453, "perfect_crystal's_ballistic_conductance_per_fOhm_m2": 1.27, "percent_of_channels_reflected": 56.9, "program's_estimate_of_the_k_sum's_error_in_the_conductance_percent": 0.8}, "LAK": {"specific_resistance_fOhm_m2": 1.18, "conductance_per_fOhm_m2": 0.4935, "perfect_crystal's_ballistic_conductance_per_fOhm_m2": 1.18, "percent_of_channels_reflected": 58.3, "program's_estimate_of_the_k_sum's_error_in_the_conductance_percent": 0.8}}, "clean_boundary's_specific_resistance_fOhm_m2": {"r²SCAN": 0.668, "PBEsol": 0.638, "LAK": 0.703}, "added_resistance_fOhm_m2": {"r²SCAN": 0.437, "PBEsol": 0.406, "LAK": 0.478}, "added_as_percent_of_the_clean": {"r²SCAN": 65, "PBEsol": 64, "LAK": 68}, "agreement": "All 3 methods with a value have it raise the resistance, by 64% to 68%.", "in_r²SCAN": {"guest's_neighbours_within_1.25_times_its_shortest_bonds_A": {"Mo": [2.69, 2.7, 2.83, 2.84, 2.94, 2.96, 3.06, 3.07, 3.15, 3.15, 3.16, 3.19, 3.33, 3.36]}, "widening_over_the_clean_boundary_A": 0.06, "grains'_slide_from_the_start_A": 0.14, "largest_change_in_a_distance_under_3.5_A_from_the_start_A": 0.18, "guest's_Bader_charge_e": -0.54}, "notes_on_the_results": {"doubts": ["In r²SCAN and PBEsol and LAK this cell or the clean one lacks the second, refined self-consistent run, so their difference is less sure."]}}, {"guests_per_nm2": 6.37, "guests'_spacing_along_their_rows_and_between_those_A": [3.2, 5.0], "doubts": ["Some of these results are doubtful; see the notes after them."], "results": {"r²SCAN": {"specific_resistance_fOhm_m2": 1.46, "conductance_per_fOhm_m2": 0.4388, "perfect_crystal's_ballistic_conductance_per_fOhm_m2": 1.23, "percent_of_channels_reflected": 64.3, "program's_estimate_of_the_k_sum's_error_in_the_conductance_percent": 0.7}, "PBEsol": {"specific_resistance_fOhm_m2": 1.38, "conductance_per_fOhm_m2": 0.46, "perfect_crystal's_ballistic_conductance_per_fOhm_m2": 1.27, "percent_of_channels_reflected": 63.7, "program's_estimate_of_the_k_sum's_error_in_the_conductance_percent": 0.8}, "LAK": {"specific_resistance_fOhm_m2": 1.59, "conductance_per_fOhm_m2": 0.4116, "perfect_crystal's_ballistic_conductance_per_fOhm_m2": 1.18, "percent_of_channels_reflected": 65.2, "program's_estimate_of_the_k_sum's_error_in_the_conductance_percent": 0.7}}, "clean_boundary's_specific_resistance_fOhm_m2": {"r²SCAN": 0.668, "PBEsol": 0.638, "LAK": 0.703}, "added_resistance_fOhm_m2": {"r²SCAN": 0.797, "PBEsol": 0.746, "LAK": 0.882}, "added_as_percent_of_the_clean": {"r²SCAN": 119, "PBEsol": 117, "LAK": 125}, "agreement": "All 3 methods with a value have it raise the resistance, by 117% to 125%.", "in_r²SCAN": {"guest's_neighbours_within_1.25_times_its_shortest_bonds_A": {"Mo": [2.73, 2.73, 2.84, 2.84, 2.99, 2.99, 3.06, 3.06, 3.19, 3.2, 3.36, 3.36], "Ag": [3.15, 3.15]}, "widening_over_the_clean_boundary_A": 0.11, "grains'_slide_from_the_start_A": 0.19, "largest_change_in_a_distance_under_3.5_A_from_the_start_A": 0.16, "guest's_Bader_charge_e": -0.48}, "notes_on_the_results": {"doubts": ["In r²SCAN and PBEsol and LAK this cell or the clean one lacks the second, refined self-consistent run, so their difference is less sure."]}}], "the_boundary": {"about": "In r²SCAN, for the clean boundary in the periodic bicrystal. A bond joins atoms within 3.8 Å. An atom is disturbed if its neighbours lie, as a root mean square, over a tenth of the shortest bond from their places in either grain.", "lattice_constants_A": [3.151, 3.151, 3.151], "energy_J_m2": 1.835, "excess_volume_A3_per_A2": 0.24, "repeat's_area_A2": 15.7, "the_boundary's_plane_is": "no mirror or glide plane", "disturbed_atoms_per_nm2": 31.9, "net_bonds_missing_per_nm2": 12.7, "shortest_distances_A": {"bicrystal": {"Mo–Mo": 2.53}, "bulk": {"Mo–Mo": 2.73}}}, "structure_at_6.37_guests_per_nm2": {"guest's_place_among_the_atoms_between_counted_from_0": 9, "repeat_in_the_plane_A": [[3.1508, 0.0, 0.0], [1.5754, 4.9818, 0.0]], "lower_crystal": {"fills_the_heights_below_A": 3.612, "vectors_A": [[3.1508, 0.0, 0.0], [-1.5754, 4.9818, 0.0], [-1.5754, 1.9927, 0.9964]], "atoms_A": [["Mo", 2.823, 1.503, 6.102]]}, "atoms_between_A": [["Mo", 1.248, 2.5, 4.106], ["Mo", 2.824, 4.492, 5.109], ["Mo", 2.821, 1.507, 6.103], ["Mo", 1.247, 3.504, 7.104], ["Mo", 1.25, 0.504, 8.098], ["Mo", 2.833, 2.502, 9.075], ["Mo", 4.385, 4.499, 10.108], ["Mo", 1.25, 1.504, 11.032], ["Mo", 2.717, 3.417, 11.99], ["Ag", 3.058, 0.658, 13.257], ["Mo", 3.398, 3.418, 14.524], ["Mo", 1.715, 1.505, 15.482], ["Mo", 1.731, 4.501, 16.406], ["Mo", 3.283, 2.504, 17.439], ["Mo", 1.715, 0.505, 18.416], ["Mo", 1.718, 3.506, 19.41], ["Mo", 3.295, 1.509, 20.411], ["Mo", 3.292, 4.494, 21.405], ["Mo", 1.717, 2.502, 22.408]], "upper_crystal": {"fills_the_heights_above_A": 22.902, "vectors_A": [[-3.1508, 0.0, 0.0], [1.5754, -4.9818, 0.0], [1.5754, -1.9927, 0.9964]], "atoms_A": [["Mo", 1.718, 3.498, 19.415]]}}, "run_times": ["r²SCAN relaxation between two leads, in our DFT code, 2 runs (33 atoms): 31 to 129 s each on 16 vCPUs (AMD EPYC, AMD EPYC 9755).", "r²SCAN relaxation of a bicrystal and its third vector, in our DFT code (130 atoms): 229 s on 32 vCPUs (AMD EPYC 9755).", "r²SCAN relaxation of a bicrystal and its third vector, in our DFT code (130 atoms): 11 s on one H200.", "r²SCAN relaxation between two leads, in our DFT code, 2 runs (66 to 165 atoms): 165 to 782 s each on 32 vCPUs (AMD EPYC 9755).", "r²SCAN transmission in our DFT code, 2 runs (98 to 245 atoms): 2,315 to 6,596 s each on 32 vCPUs (Intel Xeon).", "PBEsol transmission in our DFT code, 2 runs (98 to 245 atoms): 2,516 to 7,964 s each on 32 vCPUs (AMD EPYC, AMD EPYC 9755).", "LAK transmission in our DFT code, in which at least one calculation stopped for want of memory (245 atoms): 615 s on 32 vCPUs (AMD EPYC).", "LAK transmission in our DFT code, 2 runs (98 to 245 atoms): 2,261 to 17,531 s each on 32 vCPUs (AMD EPYC 9755, Intel Xeon).", "r²SCAN transmission in our DFT code, 2 runs (49 atoms): 608 to 1,617 s each on 16 vCPUs (AMD EPYC, AMD EPYC 9755).", "PBEsol transmission in our DFT code, 2 runs (49 atoms): 1,382 to 1,825 s each on 16 vCPUs (AMD EPYC 9755, Intel Xeon Platinum 8488C).", "LAK transmission in our DFT code, 2 runs (49 atoms): 961 to 1,355 s each on 16 vCPUs (AMD EPYC, Intel Xeon 6975P-C).", "r²SCAN relaxation of a bicrystal and its third vector, in our DFT code, 4 runs (26 to 52 atoms): 18 to 143 s each on 16 vCPUs (AMD EPYC, AMD EPYC 9755)."]}